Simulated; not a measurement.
{"formula": "Ca9Sb3N2", "space_group": "P-3m1", "property": "Bader charges", "method": {"name": "r²SCAN+rVV10, with Bader's analysis of the density", "program": "our DFT code", "known_error": "In our tests on over 100 crystals, our DFT code's and VASP's mean charges of an element differed by 0.01 e in the median, and by about 0.3 e at most, in perchlorates, where our DFT code's match a calculation with all the electrons."}, "notes": ["Sites are numbered by element in the order of the structure's list, and are given only where an element's atoms differ by 0.05 e or more.", "A Bader charge is not an oxidation state: in a salt it's usually smaller, and in an alloy it also counts how the atoms share the space.", "Our own script averages the atoms' charges, and gives any maximum of the density on a bond between two like atoms of a non-metal or metalloid to those atoms.", "Electrons between the atoms, as in an electride, count as an atom's unless the density has a maximum there.", "The values leave out spin–orbit coupling."], "structure": {"cell": {"a": 6.888, "c": 8.443}, "sites": [["Ca", "3e", 0.5, 0, 0], ["Ca", "6i", 0.1724, 0.8276, 0.3252], ["Sb", "1a", 0, 0, 0], ["Sb", "2d", "1/3", "2/3", 0.6641], ["N", "2d", "1/3", "2/3", 0.167]], "relaxed_in": "r²SCAN+rVV10", "starting_structure": "a calculated one from the Alexandria database"}, "values": {"mean_charges_e": {"Ca": 1.31, "Sb": -2.25, "N": -2.03}, "charges_of_unlike_sites_e": {"Ca1": 1.36, "Ca2": 1.28}, "mean_basin_volumes_Å3": {"Ca": 15.3, "Sb": 53.1, "N": 19.1}, "electrons_outside_the_atoms_per_formula_unit": 0.93}, "ground_state": {"method": "r²SCAN+rVV10", "program": "our DFT code", "energy_above_hull_meV_per_atom": 37, "magnetic_order": "none"}, "notes_on_the_results": {"notes": ["The density has maxima away from the nuclei, whose 0.93 electrons per formula unit belong to no atom.", "The basins leave out 3% of the cell, where the density is under 0.001 electrons per bohr³ or belongs to no atom."]}, "run_times": {"this_property": ["Our DFT code, r²SCAN+rVV10 single point with Bader charges (14 atoms, 288 k-points): 13 s on 16 vCPUs (AMD EPYC)."]}}